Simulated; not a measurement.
{"formula": "Y3Cu2Au", "space_group": "P-3m1", "property": "relaxed structure and formation energy", "method": {"name": "r²SCAN", "program": "our DFT code", "known_error": "On alloys and other crystals with few anions or none in our tests, it missed measured formation enthalpies by 0.05 eV per atom and volumes by 1.5% on average. Its competing phases and elements may have used any of our builds. Put on one zero, their energies agreed within 0.13 meV per atom in nine of ten, but about one magnetic run in fifty ended in another state."}, "notes": ["A learned potential took the relaxation's first steps, and DFT finished it. No distortion of lower symmetry was looked for, except any that an order of spins or orbitals brings, so the crystal may be unstable against one.", "The values with spin–orbit coupling rest on a further run, with no atom moved. All the others leave it out. In our tests on six compounds, our DFT code and VASP differed by 0.01 eV per atom on average in the coupling's effect on the formation energy.", "The hull is built from a list of measured and predicted phases of these elements, in the same method. Most of those were relaxed by a learned potential and then loosely by DFT, which in a few left the potential's cell as it was.", "In our tests the cohesive energies of 22 transition metals missed by 0.4 eV per atom on average, and a compound carries its elements' errors in proportion.", "The states at the Fermi level are averaged over about 0.1 eV.", "A label such as Y1 counts that element's sites, in the structure's order.", "The formation energy is relative to hcp Y (ferromagnetic in r²SCAN, unlike the real metal; the moments lower that metal by about 40 meV per Y atom), fcc Cu and fcc Au.", "Our list of phases has no other structure of this formula, so none was compared."], "values": {"formation_energy_eV_per_atom": -0.453, "energy_above_hull_meV_per_atom": 28, "cohesive_energy_eV_per_atom": 4.38, "band_gap_eV": 0.0, "states_at_fermi_level_per_eV_per_atom": 0.5, "unenhanced_sommerfeld_coefficient_mJ_per_K2_per_mol_of_atoms": 1.17, "density_g_per_cm3": 7.56, "volume_Å3_per_atom": 21.63, "magnetic_order": "none", "formation_energy_with_spin_orbit_eV_per_atom": -0.466, "band_gap_with_spin_orbit_eV": 0.0, "states_at_fermi_level_with_spin_orbit_per_eV_per_atom": 0.48, "dimensions_of_bonding": 3, "is_polar": false, "nearest_neighbours_Å": {"Y–Cu": 2.94, "Y–Au": 3.04}, "neighbours": {"Y1": "5 Cu (1 at 2.99, 3 at 3.04 and 1 at 3.11 Å), 3 Au at 3.06 Å and 6 Y (3 at 3.50 and 3 at 3.54 Å)", "Y2": "7 Cu (1 at 2.94 and 6 at 3.03 Å), 1 Au at 3.08 Å and 6 Y (3 at 3.47 and 3 at 3.50 Å)", "Y3": "4 Au (3 at 3.04 and 1 at 3.06 Å), 4 Cu (3 at 3.04 and 1 at 3.10 Å) and 6 Y (3 at 3.52 and 3 at 3.54 Å)", "Cu1": "8 Y (2 at 2.99 and 6 at 3.03 Å) and 6 Cu at 3.47 Å", "Cu2": "8 Y (6 at 3.04 and 2 at 3.11 Å) and 6 Au at 3.51 Å", "Cu3": "8 Y at 2.94 to 3.10 Å, 3 Cu at 3.47 Å and 3 Au at 3.55 Å", "Au": "8 Y (3 at 3.04, 4 at 3.06 and 1 at 3.08 Å) and 6 Cu (3 at 3.51 and 3 at 3.55 Å)"}, "lowest_mixture_of_other_formulas": [{"formula": "YCu", "space_group": "Pnma", "share_of_atoms": 0.667, "formation_energy_eV_per_atom": -0.242, "structure_is_from": "the Materials Project"}, {"formula": "YAu", "space_group": "Cmcm", "share_of_atoms": 0.333, "formation_energy_eV_per_atom": -0.957, "structure_is_from": "the Materials Project"}], "energy_above_that_mixture_meV_per_atom": 28}, "structure": {"cell": {"a": 4.96, "c": 12.185}, "sites": [["Y", "2c", 0, 0, 0.2451], ["Y", "2d", "1/3", "2/3", 0.0802], ["Y", "2d", "1/3", "2/3", 0.5843], ["Cu", "1a", 0, 0, 0], ["Cu", "1b", 0, 0, 0.5], ["Cu", "2d", "1/3", "2/3", 0.8389], ["Au", "2d", "1/3", "2/3", 0.333]], "relaxed_in": "r²SCAN", "before_relaxation": {"source": "a calculated one from the Alexandria database", "space_group": "P-3m1", "cell": {"a": 4.99, "c": 12.29}, "sites": [["Y", "2c", 0, 0, 0.2451], ["Y", "2d", "1/3", "2/3", 0.08], ["Y", "2d", "1/3", "2/3", 0.5842], ["Cu", "1a", 0, 0, 0], ["Cu", "1b", 0, 0, 0.5], ["Cu", "2d", "1/3", "2/3", 0.8393], ["Au", "2d", "1/3", "2/3", 0.3329]]}}, "notes_on_the_results": {"notes": ["No lower state came from starting with parallel or opposed spins."]}, "run_times": {"relaxation_and_ground_state": ["The learned potential PET-MAD, first guess at the structure, which DFT may not use (12 atoms): 15 s on 4 vCPUs (AMD EPYC).", "Our DFT code, r²SCAN single point, 11 runs (12 atoms): from 20 s (144 k-points, light settings) to 52 s (144 k-points, spin-polarised, light settings) on 4 vCPUs (Intel Xeon), summing to 7.0 min.", "Our DFT code, r²SCAN relaxation (12 atoms, 144 k-points, 4 steps): 12 s on 16 vCPUs (Intel Xeon).", "Our DFT code, r²SCAN single point with band energies (12 atoms, 243 k-points, bands at 110 k-points): 20 s on 16 vCPUs (Intel Xeon).", "Our DFT code, r²SCAN single point with density of states (12 atoms, 72 k-points, 576-point k-mesh for the density of states): 14 s on 16 vCPUs (Intel Xeon).", "Our DFT code, r²SCAN+SOC single point with density of states (12 atoms, 72 k-points, 576-point k-mesh for the density of states): 58 s on 16 vCPUs (Intel Xeon).", "Together these used 57 vCPU-minutes."]}}